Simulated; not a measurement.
{"property": "core-level binding energies and their shifts (XPS)", "surface": "bare amorphous InGaZnO₄", "species": "TaCl5 (tantalum pentachloride), adsorbed whole. Its Ta is bonded to 1 O of the surface; 1 of its Cl is bonded to 1 Ga of the surface; 1 of its Cl is bonded to 1 Zn of the surface. Within the slab 1 Ga–O bond opened.", "structure_from": "r²SCAN+rVV10 in our DFT code relaxed it, after a search with a learned potential. It's the lowest structure found in which the adsorbate stays whole, and its reactions, which may lead lower, weren't searched for. In that functional it lies at -3.64 eV from the clean slab and the free adsorbate.", "slab": "The slab was cut from a glass that the learned potential PET-MAD-S 1.6 quenched from the melt, and that r²SCAN+rVV10 relaxed to zero stress. Its lower part is held, and carries three split water molecules. That potential placed the water, and annealed the slab, and r²SCAN+rVV10 then chose among several forms. Here its cell has 51 O, 12 Zn, 12 In, 12 Ga, 6 H, Ta and 5 Cl in all, on 1.16 nm², which makes 0.86 of the added species per nm². This is one patch of 1.2 nm² of one glass, whose sites differ from each other and from other patches'.", "definition": "A binding energy is the energy that takes one electron out of that atom's core shell, with the other electrons relaxed and the nuclei held, as in the main line of an X-ray photoelectron spectrum (XPS). It counts from the clean face's vacuum level, with the substrate's own lines held where they are on the clean face, as spectra are aligned in practice. A measured spectrum counts from the sample's Fermi level, and so lies several eV lower, so it's the distances between the lines here, the substrate's included, that compare with one. A shift is this line less the other, so that a positive one is a higher binding energy. Its initial-state part is the change in the depth of the shell's Kohn–Sham level without a hole, and its final-state part is the rest, which is negative where the hole is better screened. Satellites, multiplets and vibrations are left out.", "method": "Plane-wave PAW DFT in VASP 6.6.1, in r²SCAN, HSE06 and PBEsol, all on that one structure, with a cutoff of 450 eV, real-space projectors, Gaussian smearing of 0.05 eV, the Γ point, and the Coulomb kernel cut off across the vacuum. The PAW files are O, Zn, In_d, Ga_d, H, Ta_pv and Cl_GW. Each energy is the difference of two self-consistent total energies, with and without the hole (ΔSCF). The hole is spherical and has no spin, and the rest of the core is frozen. The runs have no spin. The electron leaves the slab. Our own classical correction turns the thin slab, with a hole in every cell, into a thick solid with one hole. It treats the hole as a charge in a layered dielectric (after Komsa and Pasquarello, Phys. Rev. Lett. 110, 095505, 2013), whose permittivity is the slab's own answer to a field in r²SCAN. With a hole the bands' fillings are held, with few or no empty bands, so VASP's warnings of too few bands and of their order are expected. The energy is minimised until a step gains under 3 meV, or for at most 16 steps (twice, if those still gain over 30), in PBEsol from the ground state's orbitals, and then in each other functional from the last one's. That aims at the state which grows out of the ground state, though where the hole pulls an empty level down, electrons can drift into it. Charges are Bader's, from critic2, and count the hole's own. They're only a rough guide to a shift, since a hole makes its atom's basin swell, and the border between two atoms of one element moves easily. So a species' gain of Bader electrons overstates what the hole draws from the slab, most of all where its atom is bonded to the surface. A bond here is a distance within about 0.4 Å of the sum of two covalent radii.", "scale": "The calculation gives only differences, so each functional is made to match one measured line of each element, which no shift depends on: Ta 4f7/2 at 21.6 eV from the Fermi level in tantalum (as given by the X-Ray Data Booklet), with HSE06 made to match r²SCAN on TaCl5 gas instead; Cl 2p3/2 at 207.39 eV in HCl gas (as given by Beach, 1985); Zn 2p3/2 at 1021.8 eV from the Fermi level in zinc (as given by the X-Ray Data Booklet), with HSE06 made to match r²SCAN on ZnMe2 gas instead; O 1s at 539.9 eV in H2O gas (as given by Ozaki et al., 2016); Ga 2p3/2 at 1116.4 eV from the Fermi level in gallium (as given by the X-Ray Data Booklet), with HSE06 made to match r²SCAN on GaMe3 gas instead; In 3d5/2 at 443.9 eV from the Fermi level in indium (as given by the X-Ray Data Booklet), with HSE06 made to match r²SCAN on InMe3 gas instead. ", "known_errors": "Our lab check was on OH, water and small molecules on oxides, half of them on TiO₂. r²SCAN missed 14 measured shifts between two lines of one element in one sample by 0.30 eV on average, or 11% of their mean size (HSE06 by 0.31 eV and PBEsol by 0.29 eV), and by 1.1 at most, and had the right sign in 14 of the 14 of 0.2 eV or more. It missed 4 distances between lines of unlike elements by 0.34 eV on average, or 0.16% (HSE06 by 0.26 eV and PBEsol by 0.53 eV), and by 0.5 at most. That met our own marks. It had no case like this one, with such a species on this sort of substrate, so these values' errors may be larger. A transition metal's own line in a compound is less sure: r²SCAN missed 6 measured shifts of Ti, Cr, Fe and Co between gases by 0.45 eV on average, or 18% (HSE06 by 0.30 eV). The scale of Ta, Zn, Ga and In is set in a metallic crystal, and carries over to other materials less well. On such scales r²SCAN's binding energies of gases were off from measurements by -0.1 to +0.1 eV for Sn, -1.2 to -0.3 eV for Ti, -1.1 to -0.3 eV for Cr, +0.3 to +0.4 eV for Fe and +0.2 to +0.9 eV for Co (at most 0.3%), and no other element was tested. A distance between such a line and another element's has that error too, and shifts between like compounds should be surer. On the molecules by which we chose the PAW files, r²SCAN's shifts differed on average from those of all-electron PySCF, whose whole core relaxes, by 0.19 eV for Ta (6%; 3 molecules; 0.07 eV in the final-state part alone), 0.09 eV for Cl (3%; 7 molecules; 0.03 eV in the final-state part alone), 0.14 eV for Zn (6%; 3 molecules; 0.29 eV in the final-state part alone), 0.03 eV for O (2%; 8 molecules; 0.05 eV in the final-state part alone), 0.04 eV for Ga (2%; 4 molecules; 0.29 eV in the final-state part alone) and 0.04 eV for In (2%; 3 molecules; 0.08 eV in the final-state part alone). In tests on a few insulators and semiconductors, a line moved by 0.03 eV on average and 0.16 at most with the holes twice as far apart, at the same coverage (21 holes, in PBEsol); by 0.03 eV on average and 0.10 at most with a thicker slab (9 holes, in PBEsol); by 0.01 eV on average and 0.08 at most with a finer k-mesh (15 holes, in PBEsol); by 0.03 eV on average and 0.13 at most with a cutoff of 600 eV and exact projectors (9 holes, in r²SCAN). Between our thin slabs of one compound, the distance of the substrate's own lines from each other varies by up to about 0.4 eV (0.7 in SrTiO₃). No shift of a surface species from a free molecule was checked against measurements, and such a one also has the error of the face's vacuum level. The lines are for this coverage, and include the field of the species in the other cells. In three PBEsol tests outside metals, a quarter of the coverage moved a line by 0.14 to 0.37 eV, or 14 to 27% of the species' change to the vacuum level. A line also depends on its structure: bonds 0.02 Å shorter moved one molecule's Hf 4f by 0.22 eV.", "doubts_on_the_structure": ["It counts as whole, but has 1 Ta–Cl bond stretched by over 18%, and so has gone part of the way to a reaction."], "substrate": {"about": "Its own lines are of a hole on one atom near the clean slab's middle, which is only 5 Å under its outermost atoms, moved by their initial-state shifts to the mean of that element's atoms there.", "binding_energy_eV": {"In 3d5/2": {"r²SCAN": 450.38, "HSE06": 450.5, "PBEsol": 450.19}, "Ga 2p3/2": {"r²SCAN": 1123.01, "HSE06": 1123.15, "PBEsol": 1122.76}, "Zn 2p3/2": {"r²SCAN": 1027.16, "HSE06": 1027.3, "PBEsol": 1027.0}, "O 1s": {"r²SCAN": 536.04, "HSE06": 536.05, "PBEsol": 536.09}}, "standard_deviation_of_those_atoms'_levels_in_r²SCAN_eV": {"In": 0.25, "Ga": 0.2, "Zn": 0.23, "O": 0.27}, "electronic_permittivity_in_the_slab's_middle_in_r²SCAN": 4.1, "change_of_the_vacuum_level_from_the_clean_face's_in_r²SCAN_eV": 0.17}, "lines": [{"line": "Ta 4f7/2", "atom": "Ta1", "which_is": "Ta in TaCl5, bonded to 5 Cl, and to O of the surface", "atoms_like_it_with_itself": 1, "bond_lengths_ang": {"Cl": [2.25, 2.26, 2.32, 2.65, 2.76], "surface O": [1.83]}, "height_over_the_clean_face's_outermost_heavy_atom_ang": 1.5, "doubt": "Its energy was slow to settle, probably as electrons drifted into a level that the hole pulls down. So every functional's value may include some or all of that transfer, and a measured line may be split, or lie higher. ", "binding_energy_eV": {"r²SCAN": 32.77, "HSE06": 32.86, "PBEsol": 32.11}, "shifts": [{"from": "free TaCl5's Ta bonded to 5 Cl", "eV": {"r²SCAN": -1.08, "HSE06": -0.99, "PBEsol": -1.14}, "initial-state_part_in_r²SCAN_eV": -0.11, "final-state_part_in_r²SCAN_eV": -0.97}], "in_r²SCAN": {"bader_charge_without_and_with_the_hole_e": [2.59, 2.33], "species'_gain_of_bader_electrons_with_the_hole": 0.39, "correction_for_the_hole's_images_already_included_eV": 3.1}}, {"line": "Cl 2p3/2", "atom": "Cl2", "which_is": "Cl in TaCl5, bonded to Ta, and to Zn of the surface", "atoms_like_it_with_itself": 1, "bond_lengths_ang": {"Ta": [2.65], "surface Zn": [2.3]}, "height_over_the_clean_face's_outermost_heavy_atom_ang": 0.4, "binding_energy_eV": {"r²SCAN": 205.02, "HSE06": 205.08, "PBEsol": 204.95}, "shifts": [{"from": "free TaCl5's Cl bonded to Ta (the mean of 5 such atoms, at 205.97 eV in r²SCAN, which lie from 205.54 to 206.26)", "eV": {"r²SCAN": -0.94, "HSE06": -0.92, "PBEsol": -1.02}, "initial-state_part_in_r²SCAN_eV": 0.08, "final-state_part_in_r²SCAN_eV": -1.02}], "in_r²SCAN": {"bader_charge_without_and_with_the_hole_e": [-0.64, 0.02], "species'_gain_of_bader_electrons_with_the_hole": 0.18, "correction_for_the_hole's_images_already_included_eV": 2.96}}, {"line": "Cl 2p3/2", "atom": "Cl3", "which_is": "Cl in TaCl5, bonded to Ta, and to Ga of the surface", "atoms_like_it_with_itself": 1, "bond_lengths_ang": {"Ta": [2.76], "surface Ga": [2.21]}, "height_over_the_clean_face's_outermost_heavy_atom_ang": 0.7, "binding_energy_eV": {"r²SCAN": 205.45, "HSE06": 205.52, "PBEsol": 205.37}, "shifts": [{"from": "free TaCl5's Cl bonded to Ta (the mean of 5 such atoms, at 205.97 eV in r²SCAN, which lie from 205.54 to 206.26)", "eV": {"r²SCAN": -0.52, "HSE06": -0.48, "PBEsol": -0.6}, "initial-state_part_in_r²SCAN_eV": 0.36, "final-state_part_in_r²SCAN_eV": -0.88}], "in_r²SCAN": {"bader_charge_without_and_with_the_hole_e": [-0.58, 0.07], "species'_gain_of_bader_electrons_with_the_hole": 0.23, "correction_for_the_hole's_images_already_included_eV": 2.97}}, {"line": "Cl 2p3/2", "atom": "Cl4", "which_is": "Cl in TaCl5, bonded to Ta", "atoms_like_it_with_itself": 1, "bond_lengths_ang": {"Ta": [2.32]}, "height_over_the_clean_face's_outermost_heavy_atom_ang": 3.2, "binding_energy_eV": {"r²SCAN": 204.51, "HSE06": 204.61, "PBEsol": 204.49}, "shifts": [{"from": "free TaCl5's Cl bonded to Ta (the mean of 5 such atoms, at 205.97 eV in r²SCAN, which lie from 205.54 to 206.26)", "eV": {"r²SCAN": -1.45, "HSE06": -1.39, "PBEsol": -1.48}, "initial-state_part_in_r²SCAN_eV": -0.57, "final-state_part_in_r²SCAN_eV": -0.88}], "in_r²SCAN": {"bader_charge_without_and_with_the_hole_e": [-0.54, 0.1], "species'_gain_of_bader_electrons_with_the_hole": 0.26, "correction_for_the_hole's_images_already_included_eV": 3.24}}, {"line": "Cl 2p3/2", "atom": "Cl5", "which_is": "Cl in TaCl5, bonded to Ta", "atoms_like_it_with_itself": 2, "bond_lengths_ang": {"Ta": [2.26]}, "height_over_the_clean_face's_outermost_heavy_atom_ang": 2.5, "binding_energy_eV": {"r²SCAN": 205.31, "HSE06": 205.4, "PBEsol": 205.25}, "shifts": [{"from": "free TaCl5's Cl bonded to Ta (the mean of 5 such atoms, at 205.97 eV in r²SCAN, which lie from 205.54 to 206.26)", "eV": {"r²SCAN": -0.65, "HSE06": -0.6, "PBEsol": -0.72}, "initial-state_part_in_r²SCAN_eV": 0.18, "final-state_part_in_r²SCAN_eV": -0.83}], "in_r²SCAN": {"bader_charge_without_and_with_the_hole_e": [-0.47, 0.14], "species'_gain_of_bader_electrons_with_the_hole": 0.2, "range_of_the_like_atoms'_initial-state_shifts_from_this_one_eV": [0.0, 0.11], "correction_for_the_hole's_images_already_included_eV": 3.2}}, {"line": "Zn 2p3/2", "atom": "Zn6", "which_is": "surface Zn bonded to 3 O, and to Cl of the species", "atoms_like_it_with_itself": 1, "bond_lengths_ang": {"O": [1.9, 1.94, 2.04], "species Cl": [2.3]}, "height_over_the_clean_face's_outermost_heavy_atom_ang": -1.6, "binding_energy_eV": {"r²SCAN": 1027.37, "HSE06": 1027.52, "PBEsol": 1027.23}, "shifts": [{"from": "the substrate's own line", "eV": {"r²SCAN": 0.22, "HSE06": 0.22, "PBEsol": 0.23}, "initial-state_part_in_r²SCAN_eV": 0.2, "final-state_part_in_r²SCAN_eV": 0.02}], "in_r²SCAN": {"bader_charge_without_and_with_the_hole_e": [1.28, 1.86], "correction_for_the_hole's_images_already_included_eV": 2.76}}, {"line": "O 1s", "atom": "O7", "which_is": "surface O bonded to Ga, and to Ta of the species", "atoms_like_it_with_itself": 1, "bond_lengths_ang": {"Ga": [1.82], "species Ta": [1.83]}, "height_over_the_clean_face's_outermost_heavy_atom_ang": -0.2, "binding_energy_eV": {"r²SCAN": 536.94, "HSE06": 536.98, "PBEsol": 536.96}, "shifts": [{"from": "the substrate's own line", "eV": {"r²SCAN": 0.9, "HSE06": 0.93, "PBEsol": 0.87}, "initial-state_part_in_r²SCAN_eV": 0.8, "final-state_part_in_r²SCAN_eV": 0.1}], "in_r²SCAN": {"bader_charge_without_and_with_the_hole_e": [-1.12, -0.7], "correction_for_the_hole's_images_already_included_eV": 3.01}}, {"line": "Ga 2p3/2", "atom": "Ga8", "which_is": "surface Ga bonded to 3 O, and to Cl of the species", "atoms_like_it_with_itself": 1, "bond_lengths_ang": {"O": [1.79, 1.86, 1.87], "species Cl": [2.21]}, "height_over_the_clean_face's_outermost_heavy_atom_ang": -1.2, "binding_energy_eV": {"r²SCAN": 1123.96, "HSE06": 1124.12, "PBEsol": 1123.7}, "shifts": [{"from": "the substrate's own line", "eV": {"r²SCAN": 0.95, "HSE06": 0.96, "PBEsol": 0.94}, "initial-state_part_in_r²SCAN_eV": 0.76, "final-state_part_in_r²SCAN_eV": 0.19}], "in_r²SCAN": {"bader_charge_without_and_with_the_hole_e": [1.85, 2.21], "correction_for_the_hole's_images_already_included_eV": 2.8}}], "agreement_of_the_functionals": {"shifts_whose_sign_they_agree_on": 8, "shifts_whose_sign_they_disagree_on": 0, "their_mean_span": "0.08 eV, or 10% of the shifts' mean size"}, "clean_face's_top_atoms'_binding_energies_in_r²SCAN_eV": ["Ga bonded to 4 O, 2.5 Å deep: 1122.68", "Ga bonded to 4 O, 1.2 Å deep: 1123.17", "Zn bonded to 3 O, 3.0 Å deep: 1027.48", "Zn bonded to 3 O, 1.9 Å deep: 1028.13", "O bonded to Ga and In, 0.0 Å deep: 535.19", "O bonded to 2 Ga and Zn, 3.1 Å deep: 536.43", "O bonded to Zn and 2 Ga, 0.9 Å deep: 537.14", "O bonded to Ga, Zn and In, 2.0 Å deep: 536.06", "O bonded to Ga, Zn and In, 2.1 Å deep: 536.50", "O bonded to 3 Ga, 2.8 Å deep: 535.98", "O bonded to 3 Ga, 1.5 Å deep: 537.15", "O bonded to 2 Ga, 0.4 Å deep: 535.70"], "structure": {"about": "In Å, with z along the outward normal. The atoms with lines are numbered, and the rest of the species and the slab's nearest atoms follow.", "cell_ang": [[10.829, 0.0, 0.0], [0.318, 10.751, 0.0], [0.0, 0.0, 25.0]], "atoms": ["Ta1 0.00 0.00 0.00", "Cl2 2.34 0.53 -1.12", "Cl3 0.59 -2.58 -0.78", "Cl4 1.44 -0.61 1.72", "Cl5 -1.86 -0.87 0.95", "Zn6 2.46 1.65 -3.13", "O7 -0.60 0.02 -1.73", "Ga8 1.72 -2.56 -2.68", "Cl -0.29 2.17 0.53", "O 1.08 -1.42 -3.90", "Ga -0.10 -0.03 -3.47", "O 2.03 -4.33 -3.12", "O 3.56 -2.42 -2.43", "O 2.85 3.47 -3.48", "O 0.71 1.50 -3.95", "O 3.77 0.37 -4.03", "Ga 3.91 -4.22 -2.73", "Ga 3.27 0.11 -5.79", "O -1.23 -0.68 -4.76", "In 4.07 3.58 -5.23", "Zn 4.70 -1.12 -3.01", "O 3.37 1.87 -6.35", "Ga 1.39 -5.89 -3.84", "Zn 5.77 1.20 -3.85", "O 0.23 -3.51 -5.69", "Ga 0.14 -1.66 -5.71", "O 5.66 3.04 -3.89"]}, "run_times": ["the ground state of a slab in VASP, in PBEsol and then r²SCAN and then HSE06, with its answer to a field (99 atoms): 2,110 s on 16 vCPUs (AMD EPYC).", "a core hole of a slab in VASP, in PBEsol and then r²SCAN and then HSE06, 8 runs (99 atoms): 884 to 1,764 s each on 16 vCPUs (AMD EPYC)."]}